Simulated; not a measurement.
{"material": "amorphous SiO₂/largely crystalline HfO₂ with an oxide layer of 75% Mg and 25% Li", "family": "dipole layers between amorphous silica and largely crystalline hafnia", "design": {"dopant": "Mg", "codopant": "Li", "share": 25}, "added_cations_1e14_per_cm2": {"Li": 1.81, "Mg": 5.44}, "method": "Learned potentials made this structure. NEP89 quenched the two films, and PET-MAD relaxed them, and then, with every mass set to 25 u, melted the middle of the stack at 5000 K, held it at 3200 K for 4.5 ps, cooled it to 1400 K in 9 ps and then to 100 K, and relaxed it. r²SCAN at 500 eV (PAW, Γ point, dipole correction) then relaxed it for up to 12 steps, towards 0.12 eV/Å. Atoms tagged 0 stayed where the potentials put them, and those tagged 2 moved as one body. The undoped stacks' and crystalline oxides' values were calculated beforehand in the DFT code, with the same PAW files. A threshold shift is the vacuum step of a blank, which is the same stack with a layer of HfO₂, less this stack's.", "check_against_measurements": "This method missed its check: for six elements, differences between mean shifts were 0.32 V off, where 0.25 was allowed and predicting no change gives 0.44. That supports a large change's direction, and not its size. The other quantities are unchecked. No measured shift was compared for Li.", "limits": "There is no silicon channel, gate metal or fixed charge, and the layer was put at the interface by hand. The potentials have no explicit long-range electrostatics. PET-MAD's energies favour large dipoles more than r²SCAN's do, so it probably exaggerates differences between layers. The slab's free faces can set its gap. The melt's height is fixed by an assumed volume for each oxide, which the added thickness mostly repeats.", "note": "This is one small glass. Its step scatters from glass to glass by 0.6 to 1.2 V, depending on the layer, so only the mean of many is a prediction. A state's shares are as the DFT code divides it among the atoms, and another division would give other shares.", "zero_of_the_shifts": "The blank only adds HfO₂ to HfO₂, which should shift nothing, yet its vacuum step lies 0.26 ± 0.05 V from that of the stack with no layer, for an unknown cause. So the zero of these shifts is unsure by about that much, and those from the blank were mostly more negative than the measured ones.", "threshold_shift_of_all_cells_V": {"mean": -0.521, "standard_error": 0.086, "cells": 126, "mean_from_the_stack_with_no_layer": -0.262}, "r2SCAN": {"vacuum_step_hafnia_less_silica_eV": -1.575, "slab_gap_eV": 3.916, "highest_filled_state_shares": {"O": 0.94, "Si": 0.04, "Hf": 0.0, "Mg": 0.01, "Li": 0.0}, "lowest_empty_state_shares": {"O": 0.39, "Si": 0.0, "Hf": 0.61, "Mg": 0.0, "Li": 0.0}, "threshold_shift_V": -0.321, "largest_force_left_eV_per_angstrom": 0.055, "dopants": {"Li": {"effective_coordination_number": 4.15, "oxygen_bond_angstrom": 2.051, "share_of_its_oxygens_on_Si": 0.71, "share_of_its_oxygens_on_Hf": 0.43}, "Mg": {"effective_coordination_number": 4.42, "oxygen_bond_angstrom": 2.021, "share_of_its_oxygens_on_Si": 0.61, "share_of_its_oxygens_on_Hf": 0.57}}, "Si_O_Si_bridges": 42, "oxygens_on_one_Si": 12, "O_O_bonds": 0}, "structure_from_the_learned_potentials": {"cell_angstrom": [10.5, 10.5, 28.0], "elements": "O O O O Si Si O Si Si Si Si O O Si O O O O Si O O O Si O O O Si Si O Si Si Si Si O O O O Si O O O Si O Si O O O O Si O O O O O O Si Si O Si O O O O O Si O O O O Si O O Hf O O O O O O O O O O O O O O Hf O Hf O Hf O O Hf O O O O O Hf Hf O Hf O O O O O Hf O Hf Hf Hf O Hf O Hf O Hf O O O O O O Hf Hf Hf O Hf O O O Hf Hf Hf O O O O Hf Hf O O O Mg O O Mg Li Li O O Mg Mg Mg Mg O", "tags": "111001101011111101001001001001000101011101111011100000110100111010100101112111121122211222112212121121212222222112221212121211122212112121121112111111111111111", "positions_angstrom": [[1.843, 4.667, 11.18], [2.516, 6.659, 12.873], [2.792, 4.181, 17.148], [1.158, 9.436, 7.33], [10.282, 9.322, 8.136], [7.996, 6.793, 11.801], [6.18, 3.699, 13.683], [3.871, 9.848, 6.644], [2.134, 5.042, 12.724], [7.702, 5.45, 6.595], [3.648, 0.283, 9.567], [4.457, 6.985, 11.136], [0.81, 6.917, 10.315], [6.384, 7.329, 14.51], [5.245, 1.343, 13.771], [0.675, 4.847, 13.398], [6.388, 6.367, 6.396], [0.854, 9.279, 11.832], [8.786, 3.986, 8.988], [4.925, 8.612, 6.474], [10.236, 4.683, 9.349], [4.45, 1.598, 8.965], [5.206, 7.167, 7.157], [10.191, 1.24, 11.332], [5.641, 7.363, 8.722], [8.546, 9.056, 5.556], [3.962, 7.446, 12.594], [4.771, 2.083, 7.452], [7.656, 3.997, 5.861], [1.126, 5.336, 9.871], [1.164, 9.407, 5.718], [3.706, 4.853, 8.052], [9.131, 0.048, 5.959], [4.804, 5.025, 9.311], [3.899, 6.18, 7.116], [8.435, 3.146, 10.371], [9.299, 10.493, 7.588], [9.588, 4.7, 13.21], [7.565, 1.574, 12.382], [7.354, 7.251, 13.196], [9.624, 7.906, 7.675], [1.126, 0.436, 11.467], [3.52, 8.918, 12.938], [8.893, 2.223, 11.665], [4.496, 10.25, 10.77], [0.422, 7.996, 5.31], [2.095, 0.64, 10.176], [6.886, 6.287, 10.737], [5.45, 6.383, 9.987], [3.931, 3.467, 7.22], [6.352, 2.299, 7.32], [4.395, 0.877, 6.409], [0.125, 0.099, 5.252], [2.744, 9.601, 5.459], [6.606, 8.784, 15.19], [1.547, 0.872, 14.444], [9.46, 7.758, 6.04], [8.983, 7.958, 11.251], [7.792, 2.586, 6.666], [8.871, 6.288, 5.819], [9.005, 5.55, 11.993], [9.377, 3.164, 12.891], [1.429, 5.865, 15.531], [8.246, 1.367, 5.677], [6.666, 2.153, 13.667], [8.867, 2.793, 7.877], [3.188, 4.318, 13.665], [2.251, 5.004, 8.751], [7.91, 5.144, 8.201], [0.005, 8.248, 10.823], [3.472, 9.816, 8.232], [10.404, 9.386, 9.691], [1.74, 2.341, 17.376], [1.959, 9.898, 15.108], [1.458, 9.391, 22.745], [7.544, 2.162, 15.118], [0.558, 9.4, 18.87], [7.926, 4.117, 17.173], [8.494, 0.676, 17.012], [6.701, 5.893, 22.748], [3.418, 9.385, 19.014], [10.409, 7.869, 14.012], [1.773, 7.64, 20.928], [9.516, 9.396, 22.695], [9.512, 5.9, 22.702], [6.195, 8.173, 18.021], [0.391, 2.403, 18.937], [5.553, 0.643, 22.316], [4.303, 4.15, 20.735], [8.145, 5.896, 21.226], [8.66, 7.619, 16.868], [4.496, 7.484, 18.662], [4.303, 0.643, 20.73], [7.028, 4.145, 20.932], [10.1, 6.783, 15.446], [7.027, 0.644, 20.932], [3.128, 5.891, 19.121], [4.259, 5.903, 22.693], [5.314, 3.316, 16.548], [0.293, 5.722, 18.464], [5.557, 4.144, 22.32], [4.427, 0.756, 18.667], [7.027, 7.645, 20.934], [4.453, 4.038, 18.43], [1.776, 0.643, 20.928], [9.555, 0.644, 20.742], [9.515, 2.394, 22.697], [6.702, 9.395, 22.748], [1.773, 4.147, 20.922], [2.891, 9.392, 21.212], [4.26, 9.396, 22.685], [9.807, 0.604, 18.654], [1.93, 9.497, 17.262], [0.31, 0.642, 22.323], [9.554, 4.147, 20.743], [5.552, 7.644, 22.32], [10.49, 1.025, 14.28], [0.311, 4.143, 22.323], [5.956, 0.356, 17.404], [0.308, 7.642, 22.326], [0.66, 7.785, 17.013], [1.457, 5.889, 22.746], [8.462, 9.367, 18.969], [1.458, 2.396, 22.739], [5.498, 5.706, 18.358], [3.112, 2.398, 19.055], [6.954, 2.248, 17.339], [2.893, 5.894, 21.215], [8.143, 9.395, 21.224], [4.26, 2.395, 22.684], [9.544, 4.021, 18.477], [6.701, 2.394, 22.744], [6.586, 6.188, 15.617], [3.101, 0.694, 17.22], [8.145, 2.394, 21.222], [9.768, 7.673, 18.644], [2.892, 2.396, 21.21], [5.662, 2.445, 18.916], [8.341, 2.313, 19.022], [9.555, 7.641, 20.742], [8.422, 5.984, 19.099], [1.946, 6.054, 17.424], [7.318, 9.379, 16.968], [4.302, 7.643, 20.732], [8.996, 5.163, 14.642], [4.898, 6.968, 13.853], [4.285, 2.972, 14.655], [0.034, 3.354, 16.64], [3.226, 7.66, 17.082], [1.632, 8.625, 13.584], [3.468, 5.922, 14.771], [1.328, 3.982, 15.076], [2.292, 2.145, 15.179], [0.597, 0.627, 17.046], [9.472, 1.812, 15.615], [7.164, 4.372, 15.242], [4.225, 0.175, 12.586], [7.183, 6.187, 17.54], [2.084, 0.813, 12.802]]}, "structure_after_r2SCAN": {"cell_angstrom": [10.5, 10.5, 28.0], "elements": "O O O O Si Si O Si Si Si Si O O Si O O O O Si O O O Si O O O Si Si O Si Si Si Si O O O O Si O O O Si O Si O O O O Si O O O O O O Si Si O Si O O O O O Si O O O O Si O O Hf O O O O O O O O O O O O O O Hf O Hf O Hf O O Hf O O O O O Hf Hf O Hf O O O O O Hf O Hf Hf Hf O Hf O Hf O Hf O O O O O O Hf Hf Hf O Hf O O O Hf Hf Hf O O O O Hf Hf O O O Mg O O Mg Li Li O O Mg Mg Mg Mg O", "tags": "111001101011111101001001001001000101011101111011100000110100111010100101112111121122211222112212121121212222222112221212121211122212112121121112111111111111111", "positions_angstrom": [[1.842, 4.534, 11.125], [2.536, 6.446, 12.848], [2.807, 3.875, 17.036], [1.158, 9.436, 7.33], [10.282, 9.322, 8.136], [8.03, 6.64, 11.756], [6.186, 3.468, 13.595], [3.871, 9.848, 6.644], [2.135, 4.837, 12.678], [7.702, 5.45, 6.595], [3.665, 0.268, 9.556], [4.494, 6.848, 11.105], [0.838, 6.856, 10.327], [6.384, 7.07, 14.459], [5.247, 1.116, 13.713], [0.674, 4.591, 13.324], [6.388, 6.367, 6.396], [0.842, 9.18, 11.819], [8.786, 3.986, 8.988], [4.925, 8.612, 6.474], [10.235, 4.66, 9.338], [4.45, 1.598, 8.965], [5.206, 7.167, 7.157], [10.202, 1.144, 11.272], [5.641, 7.363, 8.722], [8.546, 9.056, 5.556], [3.971, 7.253, 12.558], [4.771, 2.083, 7.452], [7.656, 3.997, 5.861], [1.127, 5.285, 9.866], [1.164, 9.407, 5.718], [3.706, 4.853, 8.052], [9.131, 0.048, 5.959], [4.845, 4.977, 9.259], [3.899, 6.18, 7.116], [8.44, 3.091, 10.348], [9.299, 10.493, 7.588], [9.582, 4.508, 13.148], [7.545, 1.379, 12.258], [7.365, 7.032, 13.157], [9.624, 7.906, 7.675], [1.127, 0.328, 11.429], [3.518, 8.725, 12.872], [8.868, 2.082, 11.586], [4.526, 10.192, 10.726], [0.422, 7.996, 5.31], [2.101, 0.572, 10.154], [6.934, 6.159, 10.671], [5.496, 6.316, 9.942], [3.931, 3.467, 7.22], [6.352, 2.299, 7.32], [4.395, 0.877, 6.409], [0.125, 0.099, 5.252], [2.744, 9.601, 5.459], [6.599, 8.517, 15.146], [1.554, 0.617, 14.377], [9.46, 7.758, 6.04], [8.979, 7.838, 11.219], [7.792, 2.586, 6.666], [8.871, 6.288, 5.819], [9.053, 5.406, 11.94], [9.308, 2.978, 12.864], [1.455, 5.586, 15.428], [8.246, 1.367, 5.677], [6.66, 1.921, 13.567], [8.867, 2.793, 7.877], [3.186, 4.077, 13.595], [2.251, 5.004, 8.751], [7.91, 5.144, 8.201], [-0.007, 8.17, 10.802], [3.472, 9.816, 8.232], [10.394, 9.331, 9.693], [1.763, 2.037, 17.289], [1.975, 9.642, 15.022], [1.494, 9.06, 22.639], [7.537, 1.895, 15.016], [0.586, 9.096, 18.781], [7.93, 3.819, 17.083], [8.522, 0.372, 16.898], [6.737, 5.562, 22.642], [3.438, 9.068, 18.907], [10.438, 7.595, 13.908], [1.809, 7.31, 20.822], [9.552, 9.065, 22.589], [9.548, 5.569, 22.596], [6.224, 7.854, 17.945], [0.41, 2.1, 18.842], [5.589, 0.312, 22.21], [4.339, 3.82, 20.629], [8.181, 5.566, 21.12], [8.69, 7.325, 16.77], [4.518, 7.167, 18.557], [4.339, 0.312, 20.624], [7.065, 3.814, 20.826], [10.139, 6.532, 15.358], [7.064, 0.314, 20.826], [3.146, 5.572, 19.014], [4.295, 5.572, 22.587], [5.327, 3.03, 16.457], [0.308, 5.417, 18.336], [5.593, 3.814, 22.214], [4.451, 0.446, 18.565], [7.063, 7.314, 20.828], [4.471, 3.731, 18.325], [1.812, 0.312, 20.822], [9.591, 0.314, 20.636], [9.551, 2.064, 22.591], [6.738, 9.064, 22.642], [1.81, 3.816, 20.816], [2.927, 9.062, 21.106], [4.296, 9.065, 22.579], [9.832, 0.304, 18.547], [1.962, 9.196, 17.177], [0.346, 0.312, 22.217], [9.59, 3.816, 20.637], [5.589, 7.313, 22.214], [10.5, 0.743, 14.184], [0.347, 3.813, 22.217], [5.991, 0.046, 17.344], [0.344, 7.311, 22.22], [0.698, 7.493, 16.928], [1.493, 5.559, 22.64], [8.487, 9.057, 18.869], [1.494, 2.066, 22.633], [5.527, 5.389, 18.296], [3.135, 2.086, 18.953], [6.968, 1.944, 17.243], [2.93, 5.564, 21.108], [8.179, 9.064, 21.118], [4.296, 2.065, 22.578], [9.557, 3.718, 18.369], [6.738, 2.064, 22.638], [6.568, 5.907, 15.544], [3.137, 0.394, 17.115], [8.181, 2.064, 21.116], [9.796, 7.365, 18.545], [2.928, 2.065, 21.104], [5.679, 2.142, 18.813], [8.362, 1.992, 18.915], [9.592, 7.311, 20.636], [8.451, 5.673, 18.995], [1.972, 5.746, 17.32], [7.347, 9.078, 16.907], [4.338, 7.312, 20.626], [8.995, 4.955, 14.584], [4.894, 6.754, 13.812], [4.294, 2.733, 14.581], [0.031, 3.053, 16.548], [3.262, 7.341, 16.97], [1.64, 8.398, 13.507], [3.478, 5.688, 14.702], [1.356, 3.695, 14.995], [2.285, 1.883, 15.125], [0.631, 0.318, 16.96], [9.463, 1.53, 15.497], [7.178, 4.1, 15.16], [4.207, -0.012, 12.54], [7.196, 5.889, 17.455], [2.116, 0.657, 12.756]]}, "run_times": ["melt and quench of 2 cells with the learned potential PET-MAD, 64 runs (159 atoms): 2,486 to 4,878 s each on 4 vCPUs (AMD EPYC, Intel Xeon).", "r²SCAN relaxation, 127 runs (159 atoms): 87 to 1,360 s each on 16 vCPUs (AMD EPYC, Intel Xeon).", "HSE06 single point, 4 runs (159 atoms): 569 to 758 s each on 16 vCPUs (Intel Xeon)."]}